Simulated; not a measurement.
{"series": "dissociative adsorption, as the face changes (reaction: Si₂Cl₆(g) → SiCl₃* + SiCl₃*; crystal: Si; cover of the other sites: H)", "what_changes": "the face", "about": "These values are gathered from the members' own records, and the series may have further members that aren't given here. A pair of members is compared in the methods that have both. The methods disagree on it if two put it in opposite orders, each by more than any stated margin, and it's otherwise too close to tell if one is within that margin. Signs are counted likewise. A percentage is null where the mean size is within the margin. Agreement between methods doesn't show that they're right.", "quantities": [{"quantity": "the adsorption energy, in eV", "methods_and_checks": ["Plane-wave PAW DFT on slabs in the DFT code, with no zero-point terms. A learned potential proposed the structures, r²SCAN+rVV10 converged them, and any other method is a single point on those. This sort of step missed our check against measurements. Against 3 measured activation energies of hydrides' and HCl's sticking on Si(001) and Ge(001), with zero-point terms added and the lowest of our mechanisms for each, r²SCAN+rVV10 was off by 0.33 eV on average (98% of their mean size), and too low in each. On the same structures the error was 0.26 eV (77%) in HSE06-D3(BJ), 0.21 eV (62%) in rev-vdW-DF2, 0.19 eV (57%) in RPBE. An apparent activation energy of sticking is only a rough measure of the saddle's energy from the gas. RPBE has no dispersion term, so can put a state that dispersion binds, as it does a large adsorbed molecule, far too high. The methods' agreement is therefore also counted without it."], "members": [{"member": "(001)-2×1 with rebonded SB steps, at two neighbouring rebonded atoms at a step's foot (bare Si and bare Si)", "r²SCAN+rVV10": -1.29, "HSE06-D3(BJ)": -1.66, "rev-vdW-DF2": -1.51, "RPBE": 0.05, "ωB97M-V": -1.81}, {"member": "(001)-2×1, at the two atoms of one dimer (bare Si and bare Si)", "note": "Its own record lists a doubt.", "r²SCAN+rVV10": -0.51, "HSE06-D3(BJ)": -0.83, "rev-vdW-DF2": -0.52, "RPBE": 0.63}], "agreement": {"margin": 0.03, "all methods but RPBE": {"on_each_member's_sign": {"agree": 2, "disagree": 0}, "on_each_pair's_order": {"agree": 1, "disagree": 0}}, "all methods": {"on_each_member's_sign": {"agree": 0, "disagree": 2}, "on_each_pair's_order": {"agree": 1, "disagree": 0}}, "HSE06-D3(BJ) against r²SCAN+rVV10": {"on_each_member's_sign": {"agree": 2, "disagree": 0}, "on_each_pair's_order": {"agree": 1, "disagree": 0}, "mean_difference": -0.345, "mean_absolute_difference_as_percent_of_the_mean_size": 38.3, "mean_absolute_difference_in_changes_between_members_as_percent_of_their_mean_size": 6.4}, "rev-vdW-DF2 against r²SCAN+rVV10": {"on_each_member's_sign": {"agree": 2, "disagree": 0}, "on_each_pair's_order": {"agree": 1, "disagree": 0}, "mean_difference": -0.115, "mean_absolute_difference_as_percent_of_the_mean_size": 12.8, "mean_absolute_difference_in_changes_between_members_as_percent_of_their_mean_size": 26.9}, "RPBE against r²SCAN+rVV10": {"on_each_member's_sign": {"agree": 0, "disagree": 2}, "on_each_pair's_order": {"agree": 1, "disagree": 0}, "mean_difference": 1.24, "mean_absolute_difference_as_percent_of_the_mean_size": 137.8, "mean_absolute_difference_in_changes_between_members_as_percent_of_their_mean_size": 25.6}}}, {"quantity": "the reaction energy, in eV", "methods_and_checks": ["Plane-wave PAW DFT on slabs in the DFT code, with no zero-point terms. A learned potential proposed the structures, r²SCAN+rVV10 converged them, and any other method is a single point on those. This sort of step missed our check against measurements. Against 3 measured activation energies of hydrides' and HCl's sticking on Si(001) and Ge(001), with zero-point terms added and the lowest of our mechanisms for each, r²SCAN+rVV10 was off by 0.33 eV on average (98% of their mean size), and too low in each. On the same structures the error was 0.26 eV (77%) in HSE06-D3(BJ), 0.21 eV (62%) in rev-vdW-DF2, 0.19 eV (57%) in RPBE. An apparent activation energy of sticking is only a rough measure of the saddle's energy from the gas. RPBE has no dispersion term, so can put a state that dispersion binds, as it does a large adsorbed molecule, far too high. The methods' agreement is therefore also counted without it."], "members": [{"member": "(001)-2×1 with rebonded SB steps, at two neighbouring rebonded atoms at a step's foot (bare Si and bare Si)", "r²SCAN+rVV10": -3.12, "HSE06-D3(BJ)": -3.5, "rev-vdW-DF2": -3.14, "RPBE": -1.62, "ωB97M-V": -3.69}, {"member": "(001)-2×1, at the two atoms of one dimer (bare Si and bare Si)", "note": "Its own record lists a doubt.", "r²SCAN+rVV10": -3.0, "HSE06-D3(BJ)": -3.36, "rev-vdW-DF2": -2.81, "RPBE": -1.31}], "agreement": {"margin": 0.03, "all methods but RPBE": {"on_each_member's_sign": {"agree": 2, "disagree": 0}, "on_each_pair's_order": {"agree": 1, "disagree": 0}}, "all methods": {"on_each_member's_sign": {"agree": 2, "disagree": 0}, "on_each_pair's_order": {"agree": 1, "disagree": 0}}, "HSE06-D3(BJ) against r²SCAN+rVV10": {"on_each_member's_sign": {"agree": 2, "disagree": 0}, "on_each_pair's_order": {"agree": 1, "disagree": 0}, "mean_difference": -0.37, "mean_absolute_difference_as_percent_of_the_mean_size": 12.1, "mean_absolute_difference_in_changes_between_members_as_percent_of_their_mean_size": 16.7}, "rev-vdW-DF2 against r²SCAN+rVV10": {"on_each_member's_sign": {"agree": 2, "disagree": 0}, "on_each_pair's_order": {"agree": 1, "disagree": 0}, "mean_difference": 0.085, "mean_absolute_difference_as_percent_of_the_mean_size": 3.4, "mean_absolute_difference_in_changes_between_members_as_percent_of_their_mean_size": 175.0}, "RPBE against r²SCAN+rVV10": {"on_each_member's_sign": {"agree": 2, "disagree": 0}, "on_each_pair's_order": {"agree": 1, "disagree": 0}, "mean_difference": 1.59, "mean_absolute_difference_as_percent_of_the_mean_size": 52.1, "mean_absolute_difference_in_changes_between_members_as_percent_of_their_mean_size": 158.3}}}]}